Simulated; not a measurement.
{"series": "Responses to fields and strains: HfO2 with n C on cation sites, in a cell of 32 formula units, stress-free", "what_changes": "the number n", "about": "These values are gathered from the members' own records, and the series may have further members that aren't given here. A pair of members is compared in the methods that have both. The methods disagree on it if two put it in opposite orders, each by more than any stated margin, and it's otherwise too close to tell if one is within that margin. Signs are counted likewise. A percentage is null where the mean size is within the margin. Agreement between methods doesn't show that they're right.", "quantities": [{"quantity": "the polar phase's mean static permittivity", "methods_and_checks": ["DFT, for one domain at 0 K, from structures that the learned potential PET-MAD proposed. Each functional has its own relaxations. Against measurements, the static permittivity of stress-free cells in r²SCAN+rVV10 had errors of −31 to +145% (8 values) in HfO2 and its alloys and −11 to +27% (6 values) in ZrO2 and its alloys."], "members": [{"member": "n = 0 (Hf32O64)", "r²SCAN+rVV10": 20.9, "r²SCAN": 21.6, "PBEsol": 22.3, "LDA": 21.1, "HSE06": 20.8}, {"member": "n = 1 (Hf31CO64)", "r²SCAN+rVV10": 20.2, "r²SCAN": 20.9, "PBEsol": 21.5, "LDA": 20.4, "HSE06": 20.2}, {"member": "n = 2 (Hf30C2O64)", "r²SCAN+rVV10": 19.8, "r²SCAN": 20.5, "PBEsol": 21.0, "LDA": 19.9, "HSE06": 19.8}, {"member": "n = 4 (Hf28C4O64)", "note": "No value in r²SCAN+rVV10. It relaxed to a structure nearer to the tetragonal phase."}], "agreement": {"margin": 0.2, "all methods": {"on_each_member's_sign": {"agree": 3, "disagree": 0}, "on_each_pair's_order": {"agree": 3, "disagree": 0}}, "r²SCAN against r²SCAN+rVV10": {"on_each_member's_sign": {"agree": 3, "disagree": 0}, "on_each_pair's_order": {"agree": 3, "disagree": 0}, "mean_difference": 0.7, "mean_absolute_difference_as_percent_of_the_mean_size": 3.4, "mean_absolute_difference_in_changes_between_members_as_percent_of_their_mean_size": 0.0}, "PBEsol against r²SCAN+rVV10": {"on_each_member's_sign": {"agree": 3, "disagree": 0}, "on_each_pair's_order": {"agree": 3, "disagree": 0}, "mean_difference": 1.3, "mean_absolute_difference_as_percent_of_the_mean_size": 6.4, "mean_absolute_difference_in_changes_between_members_as_percent_of_their_mean_size": 18.2}, "LDA against r²SCAN+rVV10": {"on_each_member's_sign": {"agree": 3, "disagree": 0}, "on_each_pair's_order": {"agree": 3, "disagree": 0}, "mean_difference": 0.167, "mean_absolute_difference_as_percent_of_the_mean_size": 0.8, "mean_absolute_difference_in_changes_between_members_as_percent_of_their_mean_size": 9.1}, "HSE06 against r²SCAN+rVV10": {"on_each_member's_sign": {"agree": 3, "disagree": 0}, "on_each_pair's_order": {"agree": 3, "disagree": 0}, "mean_difference": -0.0333, "mean_absolute_difference_as_percent_of_the_mean_size": 0.2, "mean_absolute_difference_in_changes_between_members_as_percent_of_their_mean_size": 9.1}}}, {"quantity": "the polar phase's e33, in C/m²", "methods_and_checks": ["DFT, for one domain at 0 K, from structures that the learned potential PET-MAD proposed. Each functional has its own relaxations. Signs are for an axis along the polarisation, as counted from the fluorite structure. This quantity wasn't checked against measurements in HfO2 or ZrO2."], "members": [{"member": "n = 0 (Hf32O64)", "r²SCAN+rVV10": -1.4, "r²SCAN": -1.27, "PBEsol": -1.34, "LDA": -1.47, "HSE06": -1.3}, {"member": "n = 1 (Hf31CO64)", "r²SCAN+rVV10": -1.07, "r²SCAN": -0.97, "PBEsol": -1.02, "LDA": -1.14, "HSE06": -0.99}, {"member": "n = 2 (Hf30C2O64)", "r²SCAN+rVV10": -0.73, "r²SCAN": -0.66, "PBEsol": -0.69, "LDA": -0.8, "HSE06": -0.67}, {"member": "n = 4 (Hf28C4O64)", "note": "No value in r²SCAN+rVV10. It relaxed to a structure nearer to the tetragonal phase."}], "agreement": {"margin": 0.015, "all methods": {"on_each_member's_sign": {"agree": 3, "disagree": 0}, "on_each_pair's_order": {"agree": 3, "disagree": 0}}, "r²SCAN against r²SCAN+rVV10": {"on_each_member's_sign": {"agree": 3, "disagree": 0}, "on_each_pair's_order": {"agree": 3, "disagree": 0}, "mean_difference": 0.1, "mean_absolute_difference_as_percent_of_the_mean_size": 9.4, "mean_absolute_difference_in_changes_between_members_as_percent_of_their_mean_size": 9.0}, "PBEsol against r²SCAN+rVV10": {"on_each_member's_sign": {"agree": 3, "disagree": 0}, "on_each_pair's_order": {"agree": 3, "disagree": 0}, "mean_difference": 0.05, "mean_absolute_difference_as_percent_of_the_mean_size": 4.7, "mean_absolute_difference_in_changes_between_members_as_percent_of_their_mean_size": 3.0}, "LDA against r²SCAN+rVV10": {"on_each_member's_sign": {"agree": 3, "disagree": 0}, "on_each_pair's_order": {"agree": 3, "disagree": 0}, "mean_difference": -0.07, "mean_absolute_difference_as_percent_of_the_mean_size": 6.6, "mean_absolute_difference_in_changes_between_members_as_percent_of_their_mean_size": 0.0}, "HSE06 against r²SCAN+rVV10": {"on_each_member's_sign": {"agree": 3, "disagree": 0}, "on_each_pair's_order": {"agree": 3, "disagree": 0}, "mean_difference": 0.08, "mean_absolute_difference_as_percent_of_the_mean_size": 7.5, "mean_absolute_difference_in_changes_between_members_as_percent_of_their_mean_size": 6.0}}}, {"quantity": "the polar phase's d33 with its plane clamped, in pm/V", "methods_and_checks": ["DFT, for one domain at 0 K, from structures that the learned potential PET-MAD proposed. Each functional has its own relaxations. Signs are for an axis along the polarisation, as counted from the fluorite structure. This quantity wasn't checked against measurements in HfO2 or ZrO2."], "members": [{"member": "n = 0 (Hf32O64)", "r²SCAN+rVV10": -3.42, "r²SCAN": -3.1, "PBEsol": -3.42, "LDA": -3.64, "HSE06": -3.11}, {"member": "n = 1 (Hf31CO64)", "r²SCAN+rVV10": -2.68, "r²SCAN": -2.44, "PBEsol": -2.67, "LDA": -2.86, "HSE06": -2.47}, {"member": "n = 2 (Hf30C2O64)", "r²SCAN+rVV10": -1.87, "r²SCAN": -1.71, "PBEsol": -1.86, "LDA": -2.04, "HSE06": -1.74}, {"member": "n = 4 (Hf28C4O64)", "note": "No value in r²SCAN+rVV10. It relaxed to a structure nearer to the tetragonal phase."}], "agreement": {"margin": 0.05, "all methods": {"on_each_member's_sign": {"agree": 3, "disagree": 0}, "on_each_pair's_order": {"agree": 3, "disagree": 0}}, "r²SCAN against r²SCAN+rVV10": {"on_each_member's_sign": {"agree": 3, "disagree": 0}, "on_each_pair's_order": {"agree": 3, "disagree": 0}, "mean_difference": 0.24, "mean_absolute_difference_as_percent_of_the_mean_size": 9.0, "mean_absolute_difference_in_changes_between_members_as_percent_of_their_mean_size": 10.3}, "PBEsol against r²SCAN+rVV10": {"on_each_member's_sign": {"agree": 3, "disagree": 0}, "on_each_pair's_order": {"agree": 3, "disagree": 0}, "mean_difference": 0.00667, "mean_absolute_difference_as_percent_of_the_mean_size": 0.3, "mean_absolute_difference_in_changes_between_members_as_percent_of_their_mean_size": 0.6}, "LDA against r²SCAN+rVV10": {"on_each_member's_sign": {"agree": 3, "disagree": 0}, "on_each_pair's_order": {"agree": 3, "disagree": 0}, "mean_difference": -0.19, "mean_absolute_difference_as_percent_of_the_mean_size": 7.2, "mean_absolute_difference_in_changes_between_members_as_percent_of_their_mean_size": 3.2}, "HSE06 against r²SCAN+rVV10": {"on_each_member's_sign": {"agree": 3, "disagree": 0}, "on_each_pair's_order": {"agree": 3, "disagree": 0}, "mean_difference": 0.217, "mean_absolute_difference_as_percent_of_the_mean_size": 8.2, "mean_absolute_difference_in_changes_between_members_as_percent_of_their_mean_size": 11.6}}}, {"quantity": "the tetragonal phase's mean static permittivity", "methods_and_checks": ["DFT, for one domain at 0 K, from structures that the learned potential PET-MAD proposed. Each functional has its own relaxations. Against measurements, the static permittivity of stress-free cells in r²SCAN+rVV10 had errors of −31 to +145% (8 values) in HfO2 and its alloys and −11 to +27% (6 values) in ZrO2 and its alloys."], "members": [{"member": "n = 0 (Hf32O64)", "r²SCAN+rVV10": 79.6, "r²SCAN": 122.1, "PBEsol": 85.4, "LDA": 56.2, "HSE06": 81.3}, {"member": "n = 1 (Hf31CO64)", "note": "In every method the tetragonal cell has distorted with the cell's own period, and only 35 to 48% of the Hf and Zr that could have eight bonds keep them. That can halve its permittivity.", "r²SCAN+rVV10": 28.5, "r²SCAN": 29.7, "PBEsol": 29.7, "LDA": 27.4, "HSE06": 28.6}, {"member": "n = 2 (Hf30C2O64)", "note": "In every method the tetragonal cell has distorted with the cell's own period, and only 23 to 33% of the Hf and Zr that could have eight bonds keep them. That can halve its permittivity. In r²SCAN+rVV10 the tetragonal cell would deform if it were wholly free, so its permittivity is only that of a held cell. The other methods weren't tested for that.", "PBEsol": 33.8, "LDA": 26.6, "HSE06": 29.3}, {"member": "n = 4 (Hf28C4O64)", "note": "No value in r²SCAN+rVV10. It distorted past our own limits for counting it as that phase."}]}, {"quantity": "the monoclinic phase's mean static permittivity", "methods_and_checks": ["DFT, for one domain at 0 K, from structures that the learned potential PET-MAD proposed. Each functional has its own relaxations. Against measurements, the static permittivity of stress-free cells in r²SCAN+rVV10 had errors of −31 to +145% (8 values) in HfO2 and its alloys and −11 to +27% (6 values) in ZrO2 and its alloys."], "members": [{"member": "n = 0 (Hf32O64)", "r²SCAN+rVV10": 17.3, "r²SCAN": 17.6, "PBEsol": 18.2, "LDA": 17.5, "HSE06": 17.0}, {"member": "n = 1 (Hf31CO64)", "r²SCAN+rVV10": 16.6, "r²SCAN": 17.0, "PBEsol": 17.5, "LDA": 16.7, "HSE06": 16.4}, {"member": "n = 2 (Hf30C2O64)", "r²SCAN+rVV10": 16.2, "r²SCAN": 16.6, "PBEsol": 17.1, "LDA": 16.3, "HSE06": 16.0}, {"member": "n = 4 (Hf28C4O64)", "r²SCAN+rVV10": 15.9, "r²SCAN": 16.3, "PBEsol": 16.7, "LDA": 15.9}], "agreement": {"margin": 0.2, "all methods": {"on_each_member's_sign": {"agree": 4, "disagree": 0}, "on_each_pair's_order": {"agree": 6, "disagree": 0}}, "r²SCAN against r²SCAN+rVV10": {"on_each_member's_sign": {"agree": 4, "disagree": 0}, "on_each_pair's_order": {"agree": 6, "disagree": 0}, "mean_difference": 0.375, "mean_absolute_difference_as_percent_of_the_mean_size": 2.3, "mean_absolute_difference_in_changes_between_members_as_percent_of_their_mean_size": 6.5}, "PBEsol against r²SCAN+rVV10": {"on_each_member's_sign": {"agree": 4, "disagree": 0}, "on_each_pair's_order": {"agree": 6, "disagree": 0}, "mean_difference": 0.875, "mean_absolute_difference_as_percent_of_the_mean_size": 5.3, "mean_absolute_difference_in_changes_between_members_as_percent_of_their_mean_size": 6.5}, "LDA against r²SCAN+rVV10": {"on_each_member's_sign": {"agree": 4, "disagree": 0}, "on_each_pair's_order": {"agree": 6, "disagree": 0}, "mean_difference": 0.1, "mean_absolute_difference_as_percent_of_the_mean_size": 0.6, "mean_absolute_difference_in_changes_between_members_as_percent_of_their_mean_size": 13.0}, "HSE06 against r²SCAN+rVV10": {"on_each_member's_sign": {"agree": 3, "disagree": 0}, "on_each_pair's_order": {"agree": 3, "disagree": 0}, "mean_difference": -0.233, "mean_absolute_difference_as_percent_of_the_mean_size": 1.4, "mean_absolute_difference_in_changes_between_members_as_percent_of_their_mean_size": 9.1}}}]}